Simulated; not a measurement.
{"formula": "Bi2NiTcO6", "space_group": "P2_1/c", "property": "orbital make-up of the electronic states", "method": {"name": "r²SCAN+U (U = 2.4 eV on Ni), with Löwdin's projections of the states", "program": "our DFT code", "known_error": "In our tests on eleven compounds of Cr to Ni, VASP's U, which acts on other orbitals than our DFT code's, gave the d states 1 to 9 points more of the valence edge, in one made the lowest empty state another band's, and moved the d states' centre up by up to 0.4 eV and the anion's p down by up to 0.6 in the five where those were compared, while another choice of orbitals often changes a share by 10 to 60% of itself."}, "notes": ["Our DFT code projects the states on free atoms' orbitals, made orthogonal by Löwdin's method, and our own script averages over energy, so counts and shares are approximate.", "A shell's centre is the mean energy of the middle 80% of its filled states, over all its element's atoms, and its marks are the means around their 10% and 90% points. Its count includes its share of the bonds, so a formally empty shell has one too.", "What a shell has below the lowest energy that is counted, as in the 2s bands of N, O and F, is left out, so its count can be short.", "Energies are from the valence-band top, and states are counted down to −12 eV, or −17 for Bi 6s. A shell may have gaps between its marks, so its centre is a mean and needn't be a level. Weight in a distant band can pull a mark far out, and the centre too.", "The U lowers the filled states of the shell that it acts on and raises the empty ones, so these figures depend on its size.", "The shares of the highest filled and the lowest empty state are means over any states that are degenerate with them. Those within 0.3 eV can differ, since a flatter band nearby can outweigh that state.", "The rest of the states lies in shells that aren't named, such as most elements' outer s, or in no orbital, as between the atoms. Most metals' empty p shells aren't projected on, so their neighbours' counts and shares take in part of that weight.", "These states are calculated without spin–orbit coupling, which would split Bi 6p.", "The remaining notes are on the crystal's structure and ground state.", "With spin–orbit coupling a gap in r²SCAN+U is usually too narrow, so it needn't be nearer the real one than the gap without.", "r²SCAN+U can choose the wrong magnetic order, or give one to a crystal that really has none."], "caution": "The crystal's structure or ground state is in some doubt; see the notes after the results.", "structure": {"cell": {"a": 5.445, "b": 5.76, "c": 9.547, "beta": 124.96}, "sites": [["Bi", "4e", 0.2579, 0.0528, 0.7481], ["Ni", "2a", 0, 0, 0], ["Tc", "2d", 0.5, 0, 0.5], ["O", "4e", 0.1464, 0.0331, 0.2532], ["O", "4e", 0.2337, 0.6857, 0.0444], ["O", "4e", 0.3693, 0.201, 0.0508]], "relaxed_in": "r²SCAN+U (U = 2.4 eV on Ni)", "starting_structure": "a calculated one from the Alexandria database"}, "values": {"filled_shells": {"Bi 6s": {"electrons_per_atom": 1.8, "centre_eV": -9.35, "lower_mark_eV": -11.2, "upper_mark_eV": -1.9}, "Bi 6p": {"electrons_per_atom": 1.3, "centre_eV": -5.12, "lower_mark_eV": -6.8, "upper_mark_eV": -2.3}, "Ni 3d": {"electrons_per_atom": 8.2, "centre_eV": -3.98, "lower_mark_eV": -6.5, "upper_mark_eV": -2.2}, "Tc 4d": {"electrons_per_atom": 4.8, "centre_eV": -3.59, "lower_mark_eV": -6.8, "upper_mark_eV": -0.4}, "O 2p": {"electrons_per_atom": 5.0, "centre_eV": -4.07, "lower_mark_eV": -6.7, "upper_mark_eV": -1.7}}, "shares_within_0.3_eV_of_the_valence_band_top_percent": {"O 2p": 48, "Tc 4d": 40, "Bi 6s": 5, "Ni 3d": 3, "Bi 6p": 2, "the rest": 2}, "shares_within_0.3_eV_of_the_conduction_band_bottom_percent": {"Tc 4d": 68, "Bi 6p": 17, "O 2p": 11, "the rest": 3}, "shares_of_the_highest_filled_state_percent": {"O 2p": 54, "Tc 4d": 38, "Bi 6s": 5, "Bi 6p": 1, "the rest": 2}, "shares_of_the_lowest_empty_state_percent": {"Tc 4d": 67, "Bi 6p": 23, "O 2p": 6, "the rest": 4}, "other_spins_edge_below_the_valence_band_top_eV": 0.93, "other_spins_edge_above_the_conduction_band_bottom_eV": 0.73, "top_and_bottom_have_opposite_spins": true}, "ground_state": {"method": "r²SCAN+U", "program": "our DFT code", "energy_above_hull_meV_per_atom": 32, "magnetic_order": "ferrimagnetic", "kind_of_order_is_decided_in_this_method": false}, "notes_on_the_results": {"notes": ["The remaining notes are on the crystal's structure and ground state.", "The magnetic order is undecided, since the lowest states are too close to rank with confidence.", "The gap depends on the order: in r²SCAN+U and on the same k-points, another state, with opposed spins and no net moment, has a gap that is 0.39 eV wider.", "The crystal has moments on Tc, which has no U, and in our tests on such compounds the gap in r²SCAN+U was typically a third of HSE06's."]}, "run_times": {"this_property": ["Our DFT code, r²SCAN+U single point with density of states (20 atoms, 100 k-points, 700-point k-mesh for the density of states, spin-polarised): 2.4 min on 16 vCPUs (Intel Xeon)."]}}